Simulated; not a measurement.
{"formula": "NiFe5O8", "space_group": "C2/m", "property": "infrared spectrum", "method": {"name": "r²SCAN+U (U = 2.4 eV on Ni and 2.5 eV on Fe), from the harmonic vibrations at Γ and the Born charges, with those charges from Berry phases, and with the electronic permittivity in HSE06", "program": "dft", "known_error": "In our tests of r²SCAN on 200 measured infrared and Raman lines of 41 crystals, half of the frequencies were within 1.6% and nine in ten within 7%, soft ones worst, but no intensity was compared with a measurement; none of those tests was on a magnet."}, "notes": ["In our tests HSE06's electronic permittivity was 5% below the measured one in MnO, and 7 to 25% below PBEsol+U's in four oxides.", "By symmetry, the optical modes are 9Ag + 6Bg, seen in Raman spectra alone; and 10Au + 14Bu, seen in infrared spectra alone.", "Only a few kinds of bond are examined in naming a mode's motion, so it may also stretch others.", "The lines are at their harmonic, transverse frequencies, and a negative one is imaginary. Stability away from Γ wasn't calculated. Intensities are areas, averaged over directions and for a mole of the formula as it's written. A relative one has the largest as 100, and is null where symmetry forbids the line. Brackets give the direction of the field that is absorbed. Only the main shares of the kinetic energy are given.", "The remaining notes are on the crystal's structure and ground state.", "In our tests on oxides, the gap in r²SCAN with a U missed measured ones by 0.5 eV on average, and was about as often too wide as too narrow.", "r²SCAN+U can choose the wrong magnetic order, or give one to a crystal that really has none.", "With a U, an order of the d orbitals can distort a crystal far more than it really does."], "caution": "Some of these results are doubtful; see the notes after them.", "values": {"infrared_active_lines": 24, "strongest_line_cm-1": null, "as_calculated_for_the_unstable_structure": {"strongest_line_cm-1": 323, "its_intensity_km_per_mol": 2033, "total_intensity_km_per_mol": 11282, "highest_polar_longitudinal_frequency_cm-1": 699, "lines": [{"frequency_cm-1": -144, "symmetry": "Bg", "relative_intensity": null, "raman_active": true, "kinetic_energy": "O 100%", "motion": "stretches Fe–O"}, {"frequency_cm-1": 145, "symmetry": "Au (∥ b)", "relative_intensity": 0, "raman_active": false, "kinetic_energy": "Fe 91%"}, {"frequency_cm-1": 148, "symmetry": "Au (∥ b)", "relative_intensity": 1, "raman_active": false, "kinetic_energy": "Fe 67%, Ni 25%"}, {"frequency_cm-1": 152, "symmetry": "Bu (⊥ b)", "relative_intensity": 0, "raman_active": false, "kinetic_energy": "Fe 62%, Ni 28%"}, {"frequency_cm-1": 166, "symmetry": "Au (∥ b)", "relative_intensity": 4, "raman_active": false, "kinetic_energy": "Fe 90%"}, {"frequency_cm-1": 176, "symmetry": "Bu (⊥ b)", "relative_intensity": 2, "raman_active": false, "kinetic_energy": "Fe 67%, Ni 17%, O 16%"}, {"frequency_cm-1": 188, "symmetry": "Bu (⊥ b)", "relative_intensity": 1, "raman_active": false, "kinetic_energy": "Fe 57%, Ni 29%"}, {"frequency_cm-1": 211, "symmetry": "Ag", "relative_intensity": null, "raman_active": true, "kinetic_energy": "Fe 78%, O 22%"}, {"frequency_cm-1": 211, "symmetry": "Bg", "relative_intensity": null, "raman_active": true, "kinetic_energy": "Fe 77%, O 23%"}, {"frequency_cm-1": 216, "symmetry": "Au (∥ b)", "relative_intensity": 0, "raman_active": false, "kinetic_energy": "Fe 63%, Ni 33%"}, {"frequency_cm-1": 219, "symmetry": "Ag", "relative_intensity": null, "raman_active": true, "kinetic_energy": "Fe 79%, O 21%"}, {"frequency_cm-1": 221, "symmetry": "Bu (⊥ b)", "relative_intensity": 5, "raman_active": false, "kinetic_energy": "Fe 66%, Ni 32%"}, {"frequency_cm-1": 306, "symmetry": "Ag", "relative_intensity": null, "raman_active": true, "kinetic_energy": "O 99%"}, {"frequency_cm-1": 315, "symmetry": "Bg", "relative_intensity": null, "raman_active": true, "kinetic_energy": "O 99%"}, {"frequency_cm-1": 323, "symmetry": "Au (∥ b)", "relative_intensity": 100, "raman_active": false, "kinetic_energy": "O 69%, Fe 23%", "motion": "stretches Fe–O"}, {"frequency_cm-1": 326, "symmetry": "Bg", "relative_intensity": null, "raman_active": true, "kinetic_energy": "O 100%"}, {"frequency_cm-1": 333, "symmetry": "Ag", "relative_intensity": null, "raman_active": true, "kinetic_energy": "O 98%"}, {"frequency_cm-1": 335, "symmetry": "Bu (⊥ b)", "relative_intensity": 9, "raman_active": false, "kinetic_energy": "Fe 79%"}, {"frequency_cm-1": 344, "symmetry": "Bu (⊥ b)", "relative_intensity": 15, "raman_active": false, "kinetic_energy": "Fe 45%, Ni 35%, O 20%"}, {"frequency_cm-1": 347, "symmetry": "Au (∥ b)", "relative_intensity": 8, "raman_active": false, "kinetic_energy": "Fe 57%, O 25%, Ni 18%"}, {"frequency_cm-1": 353, "symmetry": "Bu (⊥ b)", "relative_intensity": 39, "raman_active": false, "kinetic_energy": "Fe 43%, O 43%"}, {"frequency_cm-1": 356, "symmetry": "Bu (⊥ b)", "relative_intensity": 63, "raman_active": false, "kinetic_energy": "O 52%, Fe 41%"}, {"frequency_cm-1": 373, "symmetry": "Au (∥ b)", "relative_intensity": 5, "raman_active": false, "kinetic_energy": "O 80%, Fe 19%"}, {"frequency_cm-1": 375, "symmetry": "Bu (⊥ b)", "relative_intensity": 40, "raman_active": false, "kinetic_energy": "Fe 70%, O 30%"}, {"frequency_cm-1": 380, "symmetry": "Bu (⊥ b)", "relative_intensity": 6, "raman_active": false, "kinetic_energy": "O 81%, Fe 18%"}, {"frequency_cm-1": 396, "symmetry": "Au (∥ b)", "relative_intensity": 3, "raman_active": false, "kinetic_energy": "O 85%, Fe 15%", "motion": "stretches Fe–O"}, {"frequency_cm-1": 454, "symmetry": "Ag", "relative_intensity": null, "raman_active": true, "kinetic_energy": "O 88%", "motion": "stretches Fe–O"}, {"frequency_cm-1": 468, "symmetry": "Au (∥ b)", "relative_intensity": 0, "raman_active": false, "kinetic_energy": "O 98%"}, {"frequency_cm-1": 468, "symmetry": "Bg", "relative_intensity": null, "raman_active": true, "kinetic_energy": "O 82%, Fe 18%", "motion": "stretches Fe–O"}, {"frequency_cm-1": 470, "symmetry": "Bu (⊥ b)", "relative_intensity": 2, "raman_active": false, "kinetic_energy": "O 99%"}, {"frequency_cm-1": 473, "symmetry": "Ag", "relative_intensity": null, "raman_active": true, "kinetic_energy": "O 91%"}, {"frequency_cm-1": 530, "symmetry": "Bu (⊥ b)", "relative_intensity": 79, "raman_active": false, "kinetic_energy": "O 86%", "motion": "stretches Fe–O"}, {"frequency_cm-1": 551, "symmetry": "Ag", "relative_intensity": null, "raman_active": true, "kinetic_energy": "O 91%", "motion": "stretches Fe–O"}, {"frequency_cm-1": 554, "symmetry": "Bg", "relative_intensity": null, "raman_active": true, "kinetic_energy": "O 96%", "motion": "stretches Fe–O"}, {"frequency_cm-1": 566, "symmetry": "Bu (⊥ b)", "relative_intensity": 89, "raman_active": false, "kinetic_energy": "O 86%", "motion": "stretches Fe–O"}, {"frequency_cm-1": 573, "symmetry": "Au (∥ b)", "relative_intensity": 80, "raman_active": false, "kinetic_energy": "O 85%", "motion": "stretches Fe–O"}, {"frequency_cm-1": 580, "symmetry": "Ag", "relative_intensity": null, "raman_active": true, "kinetic_energy": "O 89%", "motion": "stretches Fe–O"}, {"frequency_cm-1": 674, "symmetry": "Bu (⊥ b)", "relative_intensity": 1, "raman_active": false, "kinetic_energy": "O 97%", "motion": "stretches Fe–O"}, {"frequency_cm-1": 691, "symmetry": "Ag", "relative_intensity": null, "raman_active": true, "kinetic_energy": "O 100%", "motion": "stretches Fe–O"}]}}, "structure": {"cell": {"a": 10.283, "b": 5.962, "c": 5.895, "beta": 124.98}, "sites": [["Ni", "2a", 0, 0, 0], ["Fe", "2c", 0, 0, 0.5], ["Fe", "4f", 0.25, 0.25, 0.5], ["Fe", "4i", 0.38, 0, 0.1292], ["O", "4i", 0.2468, 0, 0.2603], ["O", "4i", 0.2522, 0, 0.7374], ["O", "8j", 0.0107, 0.244, 0.2602]], "relaxed_in": "r²SCAN+U (U = 2.4 eV on Ni and 2.5 eV on Fe)", "starting_structure": "a calculated one from the Materials Project"}, "ground_state": {"method": "r²SCAN+U", "program": "dft", "energy_above_hull_meV_per_atom": 0, "magnetic_order": "ferrimagnetic"}, "notes_on_the_results": {"notes": ["The second strongest line, at 566 cm⁻¹, is 89% as strong as the strongest, so a small error could make them change places. No line or strength counts as a value, since the structure is unstable.", "The Born charges, as means over directions and each element's atoms, are 1.93 for Ni, 3.24 for Fe and −2.27 for O. A line's dipole needn't follow from the mean Born charges, since their principal values run from 1.30 to 4.37 for Fe and from −3.17 to −1.61 for O.", "An imaginary frequency means that in r²SCAN+U the crystal would distort along that vibration. Moving the atoms along the vibration at 144i cm⁻¹ would lower the space group to P-1.", "The remaining notes are on the crystal's structure and ground state.", "The crystal's relaxation began in space group R-3m with 14 atoms in the primitive cell, and didn't keep that symmetry."]}, "run_times": {"this_property": ["r²SCAN+U finite-difference Γ-point phonons with their ground state (14 atoms, 294 k-points, spin-polarised): 14 min on 16 vCPUs (AMD EPYC).", "r²SCAN+U single point with Berry-phase polarisation, 26 runs (14 atoms, 7×7×7 k-mesh, spin-polarised): 19 to 87 s each on 16 vCPUs (AMD EPYC), summing to 23 min.", "HSE06 single point (14 atoms, 60 k-points, spin-polarised): 3.5 min on 16 vCPUs (AMD EPYC).", "HSE06 DFPT permittivity and Born charges with their ground state (14 atoms, 60 k-points, further k-points of its own for the field's response, spin-polarised): 4.8 min on 32 vCPUs (AMD EPYC).", "Together these used 13 vCPU-hours."]}}